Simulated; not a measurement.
{"formula": "C10H4F2", "space_group": "P2_1/c", "property": "band gap", "method": {"name": "HSE06, without phonons or spin–orbit coupling, but for the values that name the coupling", "program": "dft", "known_error": ""}, "structure": {"cell": {"a": 3.73, "b": 5.765, "c": 16.059, "beta": 95.36}, "sites": [["C", "4e", 0.01, 0.0515, 0.4174], ["C", "4e", 0.1534, 0.2082, 0.476], ["C", "4e", 0.1474, 0.1583, 0.5613], ["C", "4e", 0.2991, 0.1896, 0.124], ["C", "4e", 0.4331, 0.0607, 0.1774], ["H", "4e", 0.2726, 0.133, 0.9554], ["H", "4e", 0.4506, 0.0546, 0.7756], ["F", "4e", 0.0221, 0.1006, 0.336]], "relaxed_in": "r²SCAN+rVV10", "starting_structure": "a measured one from the Crystallography Open Database"}, "values": {"band_gap_eV": 3.68, "gap_type": "direct", "valence_top_at": "Γ", "conduction_bottom_at": "Γ", "least_direct_gap_eV": 3.68, "band_gap_with_spin_orbit_eV": 3.68}, "ground_state": {"method": "r²SCAN+rVV10", "program": "dft", "energy_above_hull_meV_per_atom": 516, "band_gap_eV": 2.96, "magnetic_order": "none"}, "notes_on_the_results": {"notes": ["Spin–orbit coupling doesn't change the gap in r²SCAN on this structure, and so is taken not to change HSE06's.", "The remaining notes are on the crystal's structure and ground state.", "Its volume ends 6% smaller than in the measured structure from which it began. The calculation leaves out thermal and zero-point expansion."]}, "run_times": {"this_property": ["HSE06 single point with band energies (32 atoms, 30 k-points, bands at 7 k-points): 17 s on 16 vCPUs (AMD EPYC).", "r²SCAN single point (32 atoms, 30 k-points): 9 s on 4 vCPUs (Intel Xeon).", "r²SCAN single point (32 atoms, 120 k-points): 7 s on 16 vCPUs (AMD EPYC).", "r²SCAN single point with band energies (32 atoms, 30 k-points, bands at 70 k-points): 9 s on 16 vCPUs (AMD EPYC).", "r²SCAN single point with band energies (32 atoms, 30 k-points, bands at 5 k-points): 9 s on 4 vCPUs (Intel Xeon).", "r²SCAN+SOC single point with band energies (32 atoms, 30 k-points, with a search for the band edges over many further k-points): 19 s on 16 vCPUs (AMD EPYC).", "Together these used 15 vCPU-minutes.", "Of these, the runs added for a study of the band edges with spin–orbit coupling (methods run: r²SCAN, r²SCAN+SOC) used 11 vCPU-minutes.", "A calculation may also rest on runs that weren't added for it."]}}